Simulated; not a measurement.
{"formula": "C7H7BF3KO", "space_group": "Pca2_1", "property": "Bader charges", "method": {"name": "r²SCAN+rVV10, with Bader's analysis of the density", "program": "our DFT code", "known_error": "In our tests on over 100 crystals, our DFT code's and VASP's mean charges of an element differed by 0.01 e in the median, and by about 0.3 e at most, in perchlorates, where our DFT code's match a calculation with all the electrons."}, "notes": ["Sites are numbered by element in the order of the structure's list, and are given only where an element's atoms differ by 0.05 e or more.", "A Bader charge is not an oxidation state: in a salt it's usually smaller, and in an alloy it also counts how the atoms share the space.", "Our own script averages the atoms' charges, and gives any maximum of the density on a bond between two like atoms of a non-metal or metalloid to those atoms.", "The remaining notes are on the crystal's structure and ground state.", "The gap in r²SCAN+rVV10 is typically 20 to 30% too narrow, by our tests."], "values": {"mean_charges_e": {"K": 0.91, "H": 0.05, "B": 2.38, "C": 0.01, "O": -1.16, "F": -0.86}, "charges_of_unlike_sites_e": {"C1": 0.48, "C2": -0.6, "C3": 0.46, "C4": -0.06, "C5": -0.04, "C6": -0.05, "C7": -0.08}, "mean_basin_volumes_Å3": {"K": 19.5, "H": 6.7, "B": 1.3, "C": 11.1, "O": 14.6, "F": 15.4}}, "structure": {"cell": {"a": 7.068, "b": 16.914, "c": 7.256}, "sites": [["K", "4a", 0.0637, 0.0798, -0.0183], ["H", "4a", 0.0676, 0.494, 0.503], ["H", "4a", 0.0959, 0.5935, 0.5781], ["H", "4a", 0.2233, 0.2411, 0.422], ["H", "4a", 0.2352, 0.3728, 0.5646], ["H", "4a", 0.2411, 0.6881, 0.4053], ["H", "4a", 0.2512, 0.8182, 0.264], ["H", "4a", 0.2544, 0.5528, 0.4115], ["B", "4a", 0.0133, 0.8884, 0.0029], ["C", "4a", 0.0005, 0.3511, 0.7455], ["C", "4a", 0.0121, 0.801, 0.0852], ["C", "4a", 0.1081, 0.5532, 0.4607], ["C", "4a", 0.1227, 0.2552, 0.5304], ["C", "4a", 0.1298, 0.3301, 0.6081], ["C", "4a", 0.1375, 0.7028, 0.3011], ["C", "4a", 0.1415, 0.7775, 0.22], ["O", "4a", 0.0192, 0.4251, 0.8171], ["F", "4a", 0.0806, 0.0561, 0.6237], ["F", "4a", 0.0872, 0.1068, 0.3333], ["F", "4a", 0.1956, 0.921, 0.974]], "relaxed_in": "r²SCAN+rVV10", "starting_structure": "a measured one from the Crystallography Open Database"}, "ground_state": {"method": "r²SCAN+rVV10", "program": "our DFT code", "energy_above_hull_meV_per_atom": 201, "magnetic_order": "none"}, "notes_on_the_results": {"notes": ["The basins leave out 5% of the cell, where the density is under 0.001 electrons per bohr³."]}, "run_times": {"this_property": ["Our DFT code, r²SCAN+rVV10 single point with Bader charges (80 atoms, 60 k-points): 70 s on 16 vCPUs (AMD EPYC)."]}}